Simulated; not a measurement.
{"formula": "Li4MnRhO6", "space_group": "C2", "property": "magnetocrystalline anisotropy and orbital moments", "method": {"name": "r²SCAN with spin–orbit coupling, by second variation with a local stand-in for r²SCAN's exchange–correlation kernel in the spins' response", "program": "dft", "known_error": "Our tests hardly cover such a crystal, and so don't give its error."}, "notes": ["These values belong to the calculated collinear order, which may well not be the real one, and another order would have others.", "In the calculated order, spins are opposed in all of the Mn–Rh pairs at 2.88 Å and in none at 2.92 Å. The real crystal's pattern can be another.", "Orbital moments are means over a site's atoms, within atomic spheres, in second variation, and positive where parallel to the atom's spin.", "With 4d and 5d ions we have set three insulators against measurements, whose sizes are uncertain by a factor of two or three. For SrRu₂O₆ and NaOsO₃ r²SCAN gave the measured easy axis, but a smaller size, by up to about five times, or fifteen with canting left out. For (NH₄)₂ReF₆, with rubidium standing in for its ammonium, it gave about twice the size that a powder's susceptibility suggests, and the other sign.", "The finest k-mesh has 600 points, with 119 empty bands and a smearing of 0.05 eV.", "The anisotropy is for 0 K, and includes the dipolar energy. We haven't tested the orbital moments against measurements.", "An element's sites are numbered as they come in the structure.", "The remaining notes are on the crystal's structure and ground state.", "r²SCAN+U can choose the wrong magnetic order, or give one to a crystal that really has none."], "caution": "Some of these results are doubtful; see the notes after them.", "values": {"anisotropy_constant_MJ_per_m3": 1.22, "anisotropy_energy_meV_per_magnetic_atom": 0.39, "easy_axis": "[−0.71 0 1]", "hard_axis": "b", "direction_is_clear_of_the_known_error": null, "orbital_moments_μB": {"spins along [−0.71 0 1]": {"Mn": -0.016, "Rh": -0.033, "O1": 0.005, "O2": 0.008, "O3": 0.002}, "spins along [1 0 0.84]": {"Mn": -0.02, "Rh": 0.118, "O1": 0.004, "O2": 0.007, "O3": 0.001}}}, "structure": {"cell": {"a": 5.046, "b": 8.628, "c": 5.046, "beta": 110.08}, "sites": [["Li", "2a", 0, 0, 0], ["Li", "2a", 0, 0.3204, 0], ["Li", "2a", 0, 0.6662, 0], ["Li", "2b", 0, 0.1677, 0.5], ["Mn", "2b", 0, 0.4957, 0.5], ["Rh", "2b", 0, 0.8335, 0.5], ["O", "4c", 0.2264, 0.6579, 0.7297], ["O", "4c", 0.2375, 0.4885, 0.2738], ["O", "4c", 0.2403, 0.343, 0.7326]], "relaxed_in": "r²SCAN+U (U = 1.7 eV on Mn)", "starting_structure": "a calculated one from the Open Quantum Materials Database"}, "ground_state": {"method": "r²SCAN+U", "program": "dft", "energy_above_hull_meV_per_atom": 12, "magnetic_order": "antiferromagnetic"}, "notes_on_the_results": {"notes": ["These values may be far off, even in sign, since it is an insulator whose Rh has 3 of one spin's d orbitals, and 2 of the other's, over 80% full.", "Spin–orbit coupling is added to the collinear state by second variation. In r²SCAN the spin moments within atomic spheres are Mn ±2.52, Rh ±0.52, O1 ±0.05, O2 ±0.11, O3 ±0.03 μB. This calculation leaves out the U, so its moments and gap differ from the ground state's. The magnetic atoms are taken to be those of Mn and Rh. Without spin–orbit coupling, and on a rough k-mesh, the gap is about 0.3 eV.", "The easiest direction comes out as [−0.71 0 1]. Spins along [1 0 0.84] cost 0.391 meV per magnetic atom more, and along b, the hardest, 0.632. The barrier between the first two is K = 1.22 MJ/m³, to within about 0.01 from the k-points and their smearing.", "In meV per magnetic atom, the energy along [1 0 0.84] less that along [−0.71 0 1] is made of +0.40 from spin–orbit coupling in second variation and −0.01 from the dipolar fields of every atom's moment, an anion's too (without a sample's shape). Half the change in each element's spin–orbit energy is Li +0.00, Mn +0.06, Rh +0.21, O +0.01. That splits what two elements cause together equally between them, and would add up to the first part if second order were exact.", "The DFT code's own check of how the spins respond is poor here, so second variation may be far off a self-consistent result.", "The remaining notes are on the crystal's structure and ground state.", "The crystal has moments on Rh, which has no U, and in our tests on such compounds so narrow a gap in r²SCAN+U was typically a seventh of HSE06's.", "The ground state leaves out spin–orbit coupling, which is strong on Rh, and can change or remove the moments, and with them the order and any gap."]}, "run_times": {"this_property": ["r²SCAN single point with force-theorem magnetic anisotropy, 2 runs (24 atoms, 75 k-points, spin-polarised): 82 s and 4.0 min (600-point k-mesh for the non-self-consistent bands) on 16 vCPUs (Intel Xeon).", "pymatgen, Ewald sums of magnetic dipoles: 1 s on 4 vCPUs (AMD EPYC).", "Together these used 85 vCPU-minutes."]}}